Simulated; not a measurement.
{"formula": "YPtSb", "space_group": "F-43m", "property": "relaxed structure and ground state", "method": {"name": "vdW-DF2", "program": "VASP 6.6.1", "in_general": "The crystal is relaxed with density functional theory in VASP, a plane-wave PAW code, using vdW-DF2, a nonlocal van der Waals functional, with spin. DFT starts from a learned potential's guess (PET-MAD or PET-OMat) where that lies near the starting structure, and from the starting structure too where the guess goes far. A few collinear magnetic orders are tried wherever a moment survives, and the relaxation keeps the starting symmetry unless such an order lowers it. All this is at 0 K, for perfectly ordered crystals, without zero-point energy, spin–orbit coupling or a Hubbard U. VASP gives the energies, forces and stresses, and our own optimiser moves the atoms and the cell, with the stress corrected for the finite cutoff."}, "structure": {"cell": {"a": 6.816}, "sites": [["Y", "4a", 0, 0, 0], ["Pt", "4c", 0.25, 0.25, 0.25], ["Sb", "4b", 0.5, 0.5, 0.5]], "relaxed_in": "vdW-DF2", "starting_structure": "a measured one from the Crystallography Open Database", "before_relaxation": {"space_group": "F-43m", "cell": {"a": 6.516}, "sites": [["Y", "4a", 0, 0, 0], ["Pt", "4c", 0.25, 0.25, 0.25], ["Sb", "4b", 0.5, 0.5, 0.5]]}}, "values": {"volume_Å3_per_atom": 26.38, "density_g_per_cm3": 8.51, "formation_energy_eV_per_atom": -1.168, "band_gap_eV": 0.0, "magnetic_order": "none"}, "measured": ["Measured at an unlisted temperature: a = 6.516 Å (Proc. Rare Earth Res. Conf., 11th 2, 642, 1974; COD 1537831). The relaxed volume is 14.5% larger."], "notes_on_the_results": {"notes": ["Relaxed YPtSb: space group F-43m, 3 atoms in the primitive cell, 26.38 Å³ per atom, 8.51 g/cm³", "Neighbours: Y has 4 Pt at 2.95 Å and 6 Sb at 3.41 Å. Pt has 4 Y at 2.95 Å and 4 Sb at 2.95 Å. Sb has 4 Pt at 2.95 Å and 6 Y at 3.41 Å.", "Formation energy: −1.168 eV per atom, from hcp Y (space group P6_3/mmc), fcc Pt (space group Fm-3m) and rhombohedral Sb (space group R-3m).", "Magnetism: no moments. No lower state came from starting with parallel spins.", "Band gap (vdW-DF2): none, or under 0.05 eV, as the valence and conduction bands touch or nearly do. The density of states at the Fermi level, averaged over about 0.1 eV, is under 0.02 per eV per atom."]}, "run_times": {"this_calculation": ["VASP, vdW-DF2 single point, 3 runs (3 atoms, light settings): from 20 s (7×7×7 k-mesh) to 2.6 min (4×4×4 k-mesh, spin-polarised) on 16 vCPUs, summing to 3.7 min.", "The learned potential PET-OMat, finite-difference Hessian to precondition DFT's relaxation, 2 runs (3 atoms): 6 to 7 s each on 4 vCPUs (AMD EPYC).", "VASP, vdW-DF2 relaxation, 2 runs (3 atoms, 3 steps): 1.7 min (7×7×7 k-mesh) and 3.3 min (11×11×11 k-mesh) on 16 vCPUs (AMD EPYC).", "VASP, vdW-DF2 single point with band energies (3 atoms, 8×8×8 k-mesh, bands at 243 k-points): 63 s on 16 vCPUs (AMD EPYC).", "Together these used 2.6 vCPU-hours."]}}